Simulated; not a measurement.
{"formula": "TbMnB4", "space_group": "Pbam", "property": "altermagnetism and spin splitting", "method": {"name": "r²SCAN", "program": "our DFT code", "known_error": "Its classing of a given order agreed with a second analysis for all 137 antiferromagnets in our tests, so it is as sure as the calculated order and structure."}, "notes": ["The class leaves out the moments of the 4f electrons that are held in the core, and so holds only while those have no order of their own.", "The remaining notes are on the crystal's structure and ground state.", "Tb is calculated as trivalent, with its 4f electrons held in the core, so their moment and levels are left out. Its PAW file is pslibrary's, regenerated with an added f projector that was set by agreement with VASP.", "r²SCAN can give a metal moments that are too large, or that the real one lacks, and can choose the wrong order."], "caution": "Some of these results are doubtful; see the notes after them.", "values": {"is_altermagnet_without_4f_moments": false, "largest_spin_moment_within_a_sphere_without_4f_moments_μB": 2.25, "best_other_order_less_best_altermagnet_meV_per_magnetic_atom": -1.1}, "structure": {"cell": {"a": 5.952, "b": 11.537, "c": 3.418}, "sites": [["Tb", "4g", 0.1267, 0.1508, 0], ["Mn", "4g", 0.1326, 0.4139, 0], ["B", "4h", 0.0235, 0.6906, 0.5], ["B", "4h", 0.1121, 0.5465, 0.5], ["B", "4h", 0.1378, 0.9676, 0.5], ["B", "4h", 0.2163, 0.8151, 0.5]], "relaxed_in": "r²SCAN", "starting_structure": "a calculated one from the Materials Project"}, "ground_state": {"method": "r²SCAN", "program": "our DFT code", "energy_above_hull_meV_per_atom": 0, "magnetic_order_without_4f_moments": "antiferromagnetic"}, "notes_on_the_results": {"notes": ["In the calculated order, spins are parallel out to 4.26 Å, and opposed in 2/3 of the Mn–Mn pairs at 4.81 Å and in 2/3 at 5.90 Å. The real crystal's pattern can be another.", "It isn't an altermagnet, since a translation takes one spin's atoms to the other's, which makes the two spins' bands the same at every k-point. Of the orders that were searched, the best altermagnet lies within 4 meV per Mn of it, which is too close to rank. That compares the best order of each sort on the structure and k-points of the search's rougher runs, and so leaves out what each gains by relaxing. The two oppose about the same shares of the near pairs of spins, so a list of orders by those shares may show them as one."]}}